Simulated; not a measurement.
{"formula": "TmRh3C", "space_group": "Pm-3m", "property": "orbital make-up of the electronic states", "method": {"name": "r²SCAN, with Löwdin's projections of the states", "program": "our DFT code", "known_error": "In our tests on 61 crystals, our DFT code and VASP agreed within 0.05 eV on a centre and 1 point on a share nine times in ten, but another choice of orbitals often changes a share by 10 to 60% of itself, and typically moves a centre by 0.1 eV, or by 0.3 for an early metal's d and 0.7 for a metal's p."}, "notes": ["Our DFT code projects the states on free atoms' orbitals, made orthogonal by Löwdin's method, and our own script averages over energy, so counts and shares are approximate.", "A shell's centre is the mean energy of the middle 80% of its filled states, over all its element's atoms, and its marks are the means around their 10% and 90% points. Its count includes its share of the bonds, so a formally empty shell has one too.", "Energies are from the Fermi level, and states are counted down to −12 eV, or −17 for Tm 5d and C 2p. A shell may have gaps between its marks, so its centre is a mean and needn't be a level. Weight in a distant band can pull a mark far out, and the centre too.", "Densities of states are of both spins, and are converged to about 5%, except beside narrow peaks and in dips. Those at the Fermi level are averaged over about 0.1 eV, so beside a steep edge they take in its tail.", "The rest of the states lies in shells that aren't named, such as most elements' outer s, or in no orbital, as between the atoms. Most metals' empty p shells aren't projected on, so their neighbours' counts and shares take in part of that weight.", "The d shell of Tm is wide enough to take in part of the neighbours' states, so its weight in the filled states and at the Fermi level can be too high.", "The remaining notes are on the crystal's structure and ground state.", "Tm is calculated as trivalent, with its 4f electrons held in the core, so their moment and levels are left out. Its PAW file is pslibrary's, regenerated with an added f projector that was set by agreement with VASP."], "values": {"filled_shells": {"Tm 5d": {"electrons_per_atom": 1.9, "centre_eV": -3.34, "lower_mark_eV": -5.6, "upper_mark_eV": -1.5}, "Rh 4d": {"electrons_per_atom": 8.1, "centre_eV": -3.03, "lower_mark_eV": -5.6, "upper_mark_eV": -1.1}, "C 2p": {"electrons_per_atom": 3.1, "centre_eV": -6.08, "lower_mark_eV": -7.7, "upper_mark_eV": -3.2}}, "states_at_the_fermi_level_per_eV_per_atom": 0.081, "mean_states_per_eV_per_atom_in_ranges_from_the_fermi_level": {"−1.5 to 0 eV": 0.49, "−0.3 to 0 eV": 0.18, "0 to 0.3 eV": 0.12, "0 to 1.5 eV": 0.53}, "shares_at_the_fermi_level_percent": {"Rh 4d": 76, "C 2p": 9, "Tm 5d": 3, "the rest": 12}, "states_at_the_fermi_level_per_eV_per_atom_of_its_element": {"Tm 5d": 0.01, "Rh 4d": 0.1, "C 2p": 0.036}}, "structure": {"cell": {"a": 4.122}, "sites": [["Tm", "1a", 0, 0, 0], ["Rh", "3c", 0, 0.5, 0.5], ["C", "1b", 0.5, 0.5, 0.5]], "relaxed_in": "r²SCAN", "starting_structure": "a calculated one from the Materials Project"}, "ground_state": {"method": "r²SCAN", "program": "our DFT code", "energy_above_hull_meV_per_atom": 30, "magnetic_order_without_4f_moments": "none"}, "notes_on_the_results": {"notes": ["Within 1.5 eV of the Fermi level the density of states, per eV and atom and averaged over about 0.1 eV, is highest (0.92) at the lower end of that range. Within 1.5 eV of the Fermi level it is lowest (0.076) at −0.05 eV."]}, "run_times": {"this_property": ["Our DFT code, r²SCAN single point with density of states (5 atoms, 9×9×9 k-mesh, 16×16×16 k-mesh for the density of states): 11 s on 4 vCPUs (AMD EPYC)."]}}